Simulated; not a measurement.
{"formula": "Ti3PtN", "space_group": "I4/mcm", "property": "optical response and colour of a metal", "method": {"name": "r²SCAN", "program": "dft", "known_error": "In our tests on 21 metals, its reflectance near 633 nm missed the measured one by 4 percentage points in the median, but by 19 to 28 in copper, TiN and AuAl₂, and in an earlier test by 38 in VN."}, "notes": ["The spectrum is that of independent particles, without local fields or spin–orbit coupling. The free electrons' damping isn't calculated, but taken as 0.1 eV. The transitions between bands are smeared by 0.1 eV, and their lifetimes, which would smooth peaks and dips, are left out.", "A reflectance is a flat surface's at normal incidence, and the colour is that of its mirror reflection in daylight. They and ε are means over polarisations. The film is free-standing and has that mean ε, and the sunlight is AM1.5G. The sphere is far smaller than the wavelength, and a value for a range is a mean over photon energy. The dip is the lowest clear local minimum from 390 to 750 nm, and its place is only rough.", "The lowest plasmon is taken as the first energy at which ε₁ rises through zero with an ε₂ under 2, or under 5 if that zero is sharp. The strongest peak of energy loss can lie far higher. Over 8 eV ε₁ often grazes zero, so the plasmon can be many eV wide, and another zero could have counted. Its energy hasn't been tested against measurement."], "structure": {"cell": {"a": 5.736, "c": 8.271}, "sites": [["Ti", "4a", 0, 0, 0.25], ["Ti", "8h", 0.2086, 0.7086, 0], ["Pt", "4b", 0, 0.5, 0.25], ["N", "4c", 0, 0, 0]], "relaxed_in": "r²SCAN", "starting_structure": "a calculated one from the Open Quantum Materials Database"}, "values": {"unscreened_plasma_energy_of_free_electrons_eV": 2.54, "least_unscreened_plasma_energy_over_polarisations_eV": 1.84, "polarisation_of_plasmon_and_onset": "along c", "lowest_plasmon_eV": 11.78, "interband_onset_eV": null, "reflectance_percent": {"450 nm": 49, "550 nm": 48, "633 nm": 53, "650 nm": 54}, "permittivity_at_633_nm": {"ε1": 1.9, "ε2": 18}, "dip_in_reflectance": {"wavelength_nm": 510, "reflectance_percent": 45}, "interband_ε2": {"0.5 eV": 39, "0.75 eV": 36, "1 eV": 32, "1.25 eV": 32, "1.5 eV": 28, "2 eV": 18, "3 eV": 16, "5 eV": 11}, "colour_CIELAB": {"L*": 75, "a*": 5, "b*": 1, "C*": 5}, "sunlight_absorbed_by_an_opaque_piece_percent": 46, "daylight_through_a_10_nm_film_percent": 27, "width_of_hyperbolic_range_eV": 0.0, "absorption_of_a_small_sphere_in_water_um2_per_um3": {"400 to 700 nm": 13, "700 to 1350 nm": 4.4}, "mean_interband_ε2_from_800_to_2500_nm": 33}, "ground_state": {"method": "r²SCAN", "program": "dft", "energy_above_hull_meV_per_atom": 0, "magnetic_order": "none"}, "notes_on_the_results": {"notes": ["The free electrons' plasma energy is 2.54 eV (1.8 across c and 3.6 along c). The plasmon is given for light polarised along c, where the crystal conducts best. That polarisation's ε₁ first rises through zero at 0.97 eV, but with an ε₂ of 37 that is too damped to count as a plasmon. The lowest zero that is sharp, or has little loss, is the plasmon at 11.78 eV.", "Up to 8 eV, the mean ε₂ of the transitions between bands has a local peak of 14 at 5.9 eV. For light polarised along c, the ε₂ of the transitions between bands is already over 1 at 0.3 eV, the lowest energy that is looked at, so no onset is given. A clear window, in which it stays under 1 just above the plasmon, is looked for only where the plasmon lies under 5 eV.", "At 633 nm, by axis, ε is 6.3 + 20i across c and −6.7 + 15i along c. Depending on the polarisation, it reflects 49% across c and 60% along c, a contrast of 10 points by the unrounded values.", "The absorption of a small sphere of it in water has no strong, clear peak between 0.5 and 5 eV, but rises to 41 μm² per μm³ by 5 eV. The sphere's plasmon needs ε₁ near −3.5 and a small ε₂.", "From 1.31 eV to 2.30 eV, ε₁ is negative for one polarisation and positive for another, and that is the widest of several such stretches. But to count as hyperbolic it has to be larger in size than ε₂ in both, and no such range is 0.05 eV wide. Within that stretch it comes nearest at 2.11 eV, where ε is 7.1 + 18i across c and −4.5 + 12i along c."]}, "run_times": {"this_property": ["r²SCAN single point with independent-particle optics (10 atoms, 432 k-points, 143 bands, k·p interpolation between the k-points): 2.0 min on 4 vCPUs (Intel Xeon)."]}}